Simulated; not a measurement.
{"fragment": "OCHC(O)O", "formula": "C2HO3", "face": "Cu(111)", "about": "Part of a network of reactions for the thermal atomic layer deposition of Cu on itself. The slab was cut from the crystal at rev-vdW-DF2's lattice (a = 3.608 Å), and is 6.2 Å thick, with its lowest 50% of atoms held. In rev-vdW-DF2's tests of this slab with Cl, CO and an adatom, a finer k-mesh than the energies' moved an energy of adsorption by up to 0.02 eV (1.4%), a wider cell (where the site was the same) by 0.03 eV (2.2%), and more held layers by 0.04 eV (3.0%), where the percentages are of those energies' mean size.", "method": "Plane-wave PAW DFT. rev-vdW-DF2 made the structures and vibrations, from starts that learned potentials proposed, and r²SCAN+rVV10, optB88-vdW and RPBE are single points on those structures. optB88-vdW is close kin to rev-vdW-DF2, so their agreement shows little, and RPBE has no dispersion, so it binds large fragments too weakly. A star marks what is adsorbed. Each fragment is alone in its cell on a clean face, where a film that grows is crowded and rough. Energies are electronic, with no zero-point energy unless they say so. The slab is Cu64, with its lowest 32 atoms held, in a cell of 0.90 nm² by 25 Å, with a dipole correction. Its k-mesh is 2×2 shifted for structures and 4×4 shifted for energies, which are extrapolated from a Gaussian smearing of 0.2 eV. Each energy had a search for lower electronic states. rev-vdW-DF2's also tested for a magnet, and the other methods have spin only where it found one. Free molecules and solids were relaxed in rev-vdW-DF2 too, in cells and meshes of their own, and each method has one cutoff for them and the slab. Atoms count as bonded within 1.22 times the sum of their covalent radii plus 0.1 Å, and hollows of different stacking aren't told apart. Wavenumbers are with the slab held still, so by the reduced mass the stretch of a bond to one of its atoms is too low, by up to about half where that atom is much the lighter.", "search": "The learned potential PET-MAD relaxed 112 starts, which were made by docking it at random sites. It then tried 96 changes to the lowest. Another learned potential relaxed 144 more starts. DFT relaxed 5 of the proposed structures.", "known_errors": ["Against 9 binding energies of H, O and small molecules on Ru, Rh and Ir, derived from measurements, the mean absolute error was 0.33 eV (29% of the mean size) in rev-vdW-DF2, 0.49 (43%) in r²SCAN+rVV10, 0.33 (29%) in optB88-vdW and 0.29 (25%) in RPBE. In rev-vdW-DF2, all of them were too strong. RPBE's error is mostly that of NH₃ and two alkanes, which it binds too weakly or not at all. In rev-vdW-DF2, 7 differences between them of over 0.2 eV (0.61 on average) were 25% off, and 100% had the right sign. So rev-vdW-DF2 missed our pass mark (0.2 eV and 25%, with differences under 50% off and 85% right in sign). Trends between faces are barely tested. No measured case had a halogen, a precursor or a large ligand, or was on Mo or a compound.", "A random 75 early fragments were searched again, about three times as hard and from another seed. In rev-vdW-DF2 that found a state over 0.1 eV lower (3% of a mean formation energy) in 6 of them, by at most 0.8 eV. The larger ones among them had had about 50 to 65 starts on PET-MAD, where later ones have 112."], "formation_energy_eV": {"reaction": "3 H2O(g) + 2 CH4(g) → OCHC(O)O* + 6.5 H2(g)", "rev-vdW-DF2": 3.94, "r²SCAN+rVV10": 4.22, "optB88-vdW": 3.69, "RPBE": 4.93, "range": "1.24 eV, 30% of their mean size (0.53 eV without RPBE)", "signs": "agree"}, "in_rev-vdW-DF2": {"bonded": "O to 1 Cu (×2)", "bonds_to_the_slab_Å": {"O5–Cu(s)": [1.99], "O6–Cu(s)": [2.0]}, "own_bonds_Å": {"O1–C2": 1.2, "C2–H3": 1.11, "C2–C4": 1.54, "C4–O5": 1.26, "C4–O6": 1.27}, "bader_charge_e": -0.66, "bader_charges_e": {"O1": -1.04, "C2": 1.03, "H3": 0.06, "C4": 1.55, "O5": -1.13, "O6": -1.13}, "work_function_eV": {"clean": 5.02, "with_it": 5.45}, "d_band_centre_of_the_bonded_atoms_when_clean_eV": -2.44, "largest_move_of_a_slab_atom_Å": 0.1, "wavenumbers_cm-1": "28 61 67 89 130 135 208 384 535 574 728 892 969 1294 1330 1531 1750 2839", "poses_and_their_eV_above_it_on_the_structures_mesh": [["O to 1 Cu (×2)", 0.0], ["O to 1 Cu; O to 3 Cu", 0.28], ["O to 1 Cu (×2)", 0.29], ["O to 2 Cu; C to 1 Cu; O to 1 Cu (×2)", 0.42]], "structure_Å": "O1 0.00 0.00 4.86; C2 -0.99 -0.01 4.18; H3 -2.03 0.02 4.60; C4 -0.96 -0.05 2.64; O5 0.17 -0.08 2.07; O6 -2.10 -0.04 2.09; Cu(s) 0.33 -0.09 0.09; Cu(s) -2.27 -0.09 0.10"}, "run_times": ["a search for a fragment's poses with the learned potential PET-MAD (70 atoms): 833 s on 16 vCPUs (Intel Xeon).", "relaxations with a learned potential, and not DFT (70 atoms): 51 s on one shared H100.", "rev-vdW-DF2 relaxation of a slab, 6 runs (64 to 70 atoms): 33 to 272 s each on 16 vCPUs (AMD EPYC, Intel Xeon).", "rev-vdW-DF2 single point on a slab, with a search for lower electronic states, 3 runs (64 to 70 atoms): 22 to 687 s each on 16 vCPUs (AMD EPYC).", "r²SCAN+rVV10 single point on a slab, with a search for lower electronic states, 2 runs (64 to 70 atoms): 210 to 212 s each on 16 vCPUs (AMD EPYC).", "optB88-vdW single point on a slab, with a search for lower electronic states, 2 runs (64 to 70 atoms): 73 to 76 s each on 16 vCPUs (AMD EPYC, Intel Xeon).", "RPBE single point on a slab, with a search for lower electronic states, 2 runs (64 to 70 atoms): 50 to 54 s each on 16 vCPUs (AMD EPYC).", "rev-vdW-DF2 force constants of an adsorbate by finite differences in the DFT code (70 atoms): 654 s on 16 vCPUs (Intel Xeon)."]}